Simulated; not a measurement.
{"formula": "Ba3MnSb2O9", "space_group": "P-3m1", "property": "effective masses", "method": {"name": "r²SCAN+U without spin–orbit coupling or phonons, as the bare bands' conductivity masses, averaged over each edge's carriers at 300 K", "program": "The DFT code and BoltzTraP2 26.3.1", "known_error": "Our tests don't cover masses that fail their checks, or that are from a gap under 0.1 eV."}, "notes": ["These masses can depend strongly on the U, and with the same U two codes differed by a quarter in one of our tests. Real carriers in such a crystal may hop as small polarons, which are left out.", "The remaining notes are on the crystal's structure and ground state.", "A non-collinear magnetic order, of which none was calculated, may be lower.", "In our tests on oxides of divalent Mn or Ni, the gap in r²SCAN with a U was mostly too narrow, by up to 1.8 eV.", "r²SCAN+U can choose the wrong magnetic order, or give one to a crystal that really has none."], "caution": "Some of these results are doubtful; see the notes after them.", "structure": {"cell": {"a": 5.817, "c": 7.161}, "sites": [["Ba", "1a", 0, 0, 0], ["Ba", "2d", "1/3", "2/3", 0.3432], ["Mn", "1b", 0, 0, 0.5], ["Sb", "2d", "1/3", "2/3", 0.8299], ["O", "3e", 0.5, 0, 0], ["O", "6i", 0.172, 0.828, 0.6796]], "relaxed_in": "r²SCAN+U (U = 1.7 eV on Mn)", "starting_structure": "a calculated one from the Alexandria database"}, "values": {"electron_mass_mₑ": null, "hole_mass_mₑ": null}, "ground_state": {"method": "r²SCAN+U", "program": "dft", "energy_above_hull_meV_per_atom": 0, "magnetic_order": "antiferromagnetic"}, "notes_on_the_results": {"notes": ["Carrier masses, by BoltzTraP2 on the DFT code's bands in r²SCAN+U without spin–orbit coupling, whose gap is 0.05 eV. They are averaged over the carriers in all of a band edge's valleys at 300 K, with one relaxation time, and over magnetic domains. The figures in these notes are only a guide, and aren't given as values.", "Electrons: 0.25 mₑ in the ab plane and 0.32 along c, with a harmonic mean of 0.27. Their density-of-states mass, with all bands and valleys, is 0.27 mₑ. At the edge's own wavevector, the next band of its spin lies 2.74 eV higher. Among the states within 0.1 eV of the edge, that vertical distance falls to about 2.53 eV.", "Holes: 0.87 mₑ in the ab plane and 1.56 along c, with a harmonic mean of 1.02. Their density-of-states mass, with all bands and valleys, is 2.30 mₑ. At the edge's own wavevector, the next band of its spin lies 0.76 eV lower. Among the states within 0.1 eV of the edge, that vertical distance falls to about 0.29 eV.", "The magnetic cell is twice as large as the crystal's primitive cell. That folds the bands, so the next band can be the same one, brought from another wavevector.", "With a gap under 0.1 eV the masses are unsure, since a slight error in the levels could close it, or change a light mass greatly."]}, "run_times": {"this_property": ["r²SCAN+U single point with band energies, 6 runs (30 atoms, 288 k-points, spin-polarised): from 78 s (bands at 40 k-points) to 3.5 min (bands at 320 k-points) on 16 vCPUs (AMD EPYC), summing to 14 min.", "BoltzTraP2, band interpolation and Boltzmann transport (30 atoms, 6 bands, 596 irreducible k-points): 21 s on 4 vCPUs (AMD EPYC).", "Together these used 3.7 vCPU-hours."]}}